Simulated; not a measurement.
{"formula": "Ba4AgTi3O12", "space_group": "Im-3m", "property": "electric field gradients and quadrupole couplings", "method": {"name": "r²SCAN", "program": "dft", "known_error": "In our tests on 74 crystals, 83 quadrupole couplings of various elements lay typically 10% from the measured ones, and within 25% four times in five, though small ones can be far off."}, "notes": ["The gradients are for atoms at rest. Vzz is the tensor's principal value of largest size. A coupling is the size of eQVzz/h, for the isotope's tabulated quadrupole moment Q (Stone, IAEA, INDC(NDS)-0833, 2021). A site's number counts its element's sites in the structure's order."], "caution": "Some of these results are doubtful; see the notes after them.", "structure": {"cell": {"a": 8.056}, "sites": [["Ag", "2a", 0, 0, 0], ["Ba", "8c", 0.25, 0.25, 0.25], ["Ti", "6b", 0, 0.5, 0.5], ["O", "12d", 0.25, 0, 0.5], ["O", "12e", 0.2607, 0, 0]], "relaxed_in": "r²SCAN", "starting_structure": "a calculated one from the Alexandria database"}, "values": {"sites": {"Ag": {"Vzz_1e21_V_per_m2": 0.0}, "Ba": {"Vzz_1e21_V_per_m2": 2.66, "asymmetry": 0.0, "isotope": "137Ba", "quadrupole_coupling_size_MHz": 15.2, "highest_NQR_line_MHz": 7.6}, "Ti": {"Vzz_1e21_V_per_m2": -0.28, "asymmetry": 0.0, "Vzz_axis": "along ⟨100⟩ (towards a neighbouring O)", "isotope": "49Ti", "quadrupole_coupling_size_MHz": 1.7, "highest_NQR_line_MHz": 0.363}, "O1": {"Vzz_1e21_V_per_m2": 2.63, "asymmetry": 0.0, "isotope": "17O", "quadrupole_coupling_size_MHz": 1.63, "highest_NQR_line_MHz": 0.489}, "O2": {"Vzz_1e21_V_per_m2": 13.4, "asymmetry": 0.0, "isotope": "17O", "quadrupole_coupling_size_MHz": 8.28, "highest_NQR_line_MHz": 2.48}}}, "ground_state": {"method": "r²SCAN", "program": "dft", "energy_above_hull_meV_per_atom": 66, "magnetic_order": "none"}, "notes_on_the_results": {"notes": ["At Ti, a coarser mesh of k-points changes the gradient by 11%.", "Among the atoms of Ti, Vzz lies along 3 different directions.", "At Ba, O1 and O2, a coarser mesh of k-points may change the gradient by up to a quarter, or by 0.04 × 10²¹ V/m² where it is small.", "The remaining notes are on the crystal's structure and ground state.", "The ground state's Fermi level lies about 1.0 eV below a gap of about 1.9 eV, with 3 holes between them for every 20 atoms.", "By the formula's charges, there are holes on its Ag or its anions, which r²SCAN may spread too far. So the real crystal may have moments or a gap, as most other salts with such holes do in our calculations."]}, "run_times": {"this_property": ["r²SCAN single point with electric field gradients (20 atoms, 9×9×9 k-mesh): 6 s on 16 vCPUs (AMD EPYC).", "r²SCAN single point with electric field gradients (20 atoms, 7×7×7 k-mesh): 18 s on 4 vCPUs (Intel Xeon).", "Together these used 2.8 vCPU-minutes."]}}